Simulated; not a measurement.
{"formula": "La6NiRhIr2", "space_group": "R3", "property": "Mössbauer parameters", "of": {"nucleus": "193Ir"}, "method": {"name": "r²SCAN", "program": "dft", "known_error": "These runs use's own PAW data, which differ from the ground state's."}, "notes": ["Spin–orbit coupling is left out, which can move the gradients at and beside Ir. In our tests it moved some heavy elements' by next to nothing, and Bi's in Bi₂Se₃ by over half."], "values": {"sites": {"Ir1": {"isomer_shift_mm_per_s": 3.46, "quadrupole_splitting_mm_per_s": -1.88, "Vzz_1e21_V_per_m2": -12.2, "asymmetry": 0, "Vzz_axis": "along c (towards a neighbouring Rh)"}, "Ir2": {"isomer_shift_mm_per_s": 3.49, "quadrupole_splitting_mm_per_s": -2.1, "Vzz_1e21_V_per_m2": -13.6, "asymmetry": 0, "Vzz_axis": "along c (towards a neighbouring Ni)"}}, "mean_isomer_shift_mm_per_s": 3.48}, "structure": {"cell": {"a": 7.188, "c": 19.744}, "sites": [["La", "9b", 0.0016, 0.3368, 0], ["La", "9b", 0.004, 0.6686, 0.8342], ["Ni", "3a", 0, 0, 0.4258], ["Rh", "3a", 0, 0, 0.9204], ["Ir", "3a", 0, 0, 0.0802], ["Ir", "3a", 0, 0, 0.5809]], "relaxed_in": "r²SCAN", "starting_structure": "a calculated one from the Alexandria database"}, "ground_state": {"method": "r²SCAN", "program": "dft", "energy_above_hull_meV_per_atom": 44, "magnetic_order": "none"}, "notes_on_the_results": {"notes": ["The parameters are for atoms at rest. Velocities are for the γ ray of 73 keV. The splitting has the sign of eQVzz, for the ground level's tabulated quadrupole moment Q of +751 mb (Stone, IAEA, INDC(NDS)-0833, 2021). A site's number counts its element's sites in the structure's order.", "By Löwdin's projections in the DFT code, Ir1's d orbitals hold 8.11 electrons, and dxy + dx²−y² − (dxz + dyz)/2 − dz² is +0.03, with z along the axis of Vzz; Ir2's d orbitals hold 8.13 electrons, and dxy + dx²−y² − (dxz + dyz)/2 − dz² is +0.04, with z along the axis of Vzz. These counts move charge from anions to cations, so they compare only between sites with like neighbours, and to about 0.03 electron. A positive imbalance makes Vzz more positive, but uneven p orbitals, which aren't counted, often outweigh it.", "The isomer shift is against Ir metal, from the density at the nucleus by a straight line that is fitted to the measured shifts of 7 sites. So few sites make the known error itself unsure, and five of them are complex ions, which we calculated in salts of our own choice."]}, "run_times": {"this_property": ["r²SCAN single point with electric field gradients (10 atoms, 12×12×12 k-mesh): 85 s on 16 vCPUs (Intel Xeon).", "r²SCAN single point with electric field gradients on a coarser k-mesh as a check (10 atoms, 9×9×9 k-mesh): 4.0 min on 4 vCPUs (Intel Xeon).", "r²SCAN single point (10 atoms, 7×7×7 k-mesh): 28 s on 16 vCPUs (AMD EPYC).", "Together these used 46 vCPU-minutes."]}}